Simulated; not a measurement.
{"formula": "NaInSn2Br8", "space_group": "P2/m", "property": "electric field gradients and quadrupole couplings", "method": {"name": "r²SCAN+rVV10", "program": "dft", "known_error": "In our tests on 74 crystals, 83 quadrupole couplings of various elements lay typically 10% from the measured ones, and within 25% four times in five, though small ones can be far off."}, "notes": ["The gradients are for atoms at rest. Vzz is the tensor's principal value of largest size. A coupling is the size of eQVzz/h, for the isotope's tabulated quadrupole moment Q (Stone, IAEA, INDC(NDS)-0833, 2021). A site's number counts its element's sites in the structure's order.", "Spin–orbit coupling is left out, which can move the gradients at and beside In and Sn. In our tests it moved some heavy elements' by next to nothing, and Bi's in Bi₂Se₃ by over half.", "The remaining notes are on the crystal's structure and ground state.", "The gap of a halide in r²SCAN+rVV10 is typically 25 to 35% too narrow, by our tests."], "values": {"sites": {"Na": {"Vzz_1e21_V_per_m2": 0.67, "asymmetry": 0.52, "isotope": "23Na", "quadrupole_coupling_size_MHz": 1.68, "highest_NQR_line_MHz": 0.876}, "In": {"Vzz_1e21_V_per_m2": -1.81, "asymmetry": 0.78, "isotope": "115In", "quadrupole_coupling_size_MHz": 33.8, "highest_NQR_line_MHz": 5.35}, "Sn": {"Vzz_1e21_V_per_m2": -3.79, "asymmetry": 0.65}, "Br1": {"Vzz_1e21_V_per_m2": -20.0, "asymmetry": 0.13, "Vzz_axis": "at 88° to its shortest bond (to Sn)", "isotope": "79Br", "quadrupole_coupling_size_MHz": 149, "highest_NQR_line_MHz": 74.9}, "Br2": {"Vzz_1e21_V_per_m2": 30.4, "asymmetry": 0.51, "Vzz_axis": "towards a neighbouring In", "isotope": "79Br", "quadrupole_coupling_size_MHz": 227, "highest_NQR_line_MHz": 118}, "Br3": {"Vzz_1e21_V_per_m2": 27.1, "asymmetry": 0.59, "Vzz_axis": "at 13° to its shortest bond (to In)", "isotope": "79Br", "quadrupole_coupling_size_MHz": 203, "highest_NQR_line_MHz": 107}}}, "structure": {"cell": {"a": 6.574, "b": 8.296, "c": 7.046, "beta": 91.79}, "sites": [["Na", "1a", 0, 0, 0], ["In", "1b", 0, 0.5, 0], ["Sn", "2l", 0.5, 0.2532, 0.5], ["Br", "2m", 0.2627, 0, 0.6491], ["Br", "2n", 0.2097, 0.5, 0.6818], ["Br", "4o", 0.2452, 0.2635, 0.1421]], "relaxed_in": "r²SCAN+rVV10", "starting_structure": "a calculated one from the Alexandria database"}, "ground_state": {"method": "r²SCAN+rVV10", "program": "dft", "energy_above_hull_meV_per_atom": 48, "magnetic_order": "none"}, "notes_on_the_results": {"notes": ["By Löwdin's projections, Br1's p orbital along the axis of Vzz holds 1.93 electrons, and the two across it 1.72 each on average; Br2's p orbital along the axis of Vzz holds 1.60 electrons, and the two across it 1.88 each on average; Br3's p orbital along the axis of Vzz holds 1.63 electrons, and the two across it 1.90 each on average. These counts move charge from anions to cations, so they compare only between sites with like neighbours, and to about 0.03 electron. In our tests such counts followed large changes of a gradient, but not always those of about 10%."]}, "run_times": {"this_property": ["r²SCAN+rVV10 single point with electric field gradients (12 atoms, 96 k-points): 16 s on 16 vCPUs (Intel Xeon).", "r²SCAN+rVV10 single point (12 atoms, 96 k-points): 16 s on 16 vCPUs (Intel Xeon).", "Together these used 8.5 vCPU-minutes."]}}